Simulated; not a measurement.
{"formula": "Mn0.5Hf0.5CoGe", "space_group": "Pnma", "property": "random alloy", "of": {"alloy": "Mn1-xHfxCoGe", "x": 0.5}, "method": {"name": "r²SCAN on a special quasirandom cell of 60 atoms, at 0 K and without the entropy of mixing", "program": "The DFT code, and icet 4.0 for the arrangement", "known_error": "We have no test on such alloys, and in our tests on eight alloys of two metals, the mixing energy missed the measured or fitted one by 17 meV per atom on average, and by 48 in Cu–Au."}, "notes": ["The cell's spins were started in the ferromagnetic order that was found for MnCoGe, but any on Hf as they lie in HfCoGe. No other start was tried, so a lower state may exist, and a real alloy's spins may be disordered. The mixing energy is taken from each end member's own lowest state, which for HfCoGe is ferromagnetic.", "In our tests on metals, r²SCAN made strong magnets' moments 14% too large on average, and gave moments to many that have no magnetic order, which can also shift a mixing energy.", "r²SCAN puts the magnetic metals Cr, Fe and Co too low in energy beside many of their compounds, so one that has been made can seem unstable, most of all where that element is among its competing phases. In our tests, the formation energies of CoSb, Co₂P, Zr₂Co, HfCo₂, FeGe, FeSi and Cr₃Si lay about 0.1 to 0.2 eV per atom above measured ones, but those of Pt's alloys with Cr or Fe (CrPt₃, FePt, FePt₃ and Fe₃Pt) lay about as far below."], "caution": "Some of these results are doubtful; see the notes after them.", "structure": {"cell": {"a": 6.244, "b": 3.977, "c": 6.897}, "sites": [[{"Mn": 0.5, "Hf": 0.5}, "4c", -0.0021, 0.25, 0.1981], ["Co", "4c", 0.1581, 0.25, 0.5592], ["Ge", "4c", 0.2806, 0.25, 0.8888]], "relaxed_in": "r²SCAN", "starting_structure": "one between the relaxed MnCoGe and HfCoGe, both begun in the structure of MnCoGe, which is a calculated one from the Materials Project"}, "values": {"mixing_energy_meV_per_atom": 26.4, "interaction_parameter_eV_per_shared_site": 0.316, "formation_energy_eV_per_atom": -0.399, "net_spin_moment_μB_per_atom": 0.84, "mean_sizes_of_spin_moments_in_atomic_spheres_μB": {"Hf": 0.08, "Mn": 3.76, "Co": 0.83}, "density_g_per_cm3": 9.63, "volume_Å3_per_atom": 14.27, "volume_above_vegards_law_percent": 1.8}, "ground_state": {"method": "r²SCAN", "program": "dft", "energy_above_hull_meV_per_atom": 37}, "notes_on_the_results": {"notes": ["Those differ slightly, which adds to the error of any difference between the runs, and can by itself fail a check.", "Among measured and predicted phases the hull is of Co2MnGe (Fm-3m), HfCoGe (Pnma), HfMnGe (P-62m) and Ge, and lies 11 meV per atom below the end members in this structure, from which the mixing energy is taken.", "The mixing energy takes the end members on the cell's own k-points, and would be 26.3 meV per atom with them on their usual meshes. In our tests on small cells of metals, the k-points left errors of up to 4 meV per atom in the mixing energy.", "The structure is the supercell's average, in MnCoGe's symmetry, and the atoms lie up to 0.14 Å from its sites. A learned potential took the relaxation's first steps, and DFT finished it.", "The formation energy is relative to hcp Hf, antiferromagnetic δ-Mn (lower in r²SCAN than its usual form), ferromagnetic fcc Co (lower in r²SCAN than its usual form) and diamond Ge."]}, "run_times": {"this_property": ["r²SCAN single point, 14 runs (spin-polarised): from 12 s (12 atoms, 60 k-points) to 1.9 min (24 atoms, 288 k-points) on 4 vCPUs, summing to 12 min.", "r²SCAN relaxation, 2 runs (12 atoms, 240 k-points, spin-polarised): 68 s (8 steps) and 1.8 min (6 steps) on 4 vCPUs (Intel Xeon).", "r²SCAN relaxation, 2 runs (24 atoms, 120 k-points, spin-polarised, 7 steps): 5 s each on one H100 GPU.", "r²SCAN single point, 5 runs (spin-polarised, light settings): from 1.7 min (12 atoms, 280 k-points) to 5.8 min (24 atoms, 160 k-points) on 4 vCPUs, summing to 15 min.", "r²SCAN single point, 3 runs (spin-polarised, light settings): from 71 s (12 atoms, 280 k-points) to 3.3 min (24 atoms, 160 k-points) on 16 vCPUs, summing to 5.7 min.", "r²SCAN single point, with its SCF unconverged (12 atoms, 280 k-points, spin-polarised, light settings): 3.5 min on 4 vCPUs (AMD EPYC 9R45).", "r²SCAN single point with band energies, 2 runs (12 atoms, 540 k-points, spin-polarised): 18 s (bands at 7 k-points) and 26 s (bands at 256 k-points) on 16 vCPUs (AMD EPYC).", "r²SCAN single point with band energies (12 atoms, 540 k-points, bands at 9 k-points, spin-polarised): 36 s on 4 vCPUs (AMD EPYC 9R45).", "The learned potential PET-OMat, first guess at the structure, which DFT may not use (12 atoms): 11 s on 4 vCPUs (AMD EPYC).", "r²SCAN single point, 2 runs (12 atoms): 24 s (240 k-points, light settings) and 26 s (54 k-points, spin-polarised) on 4 vCPUs (Intel Xeon).", "r²SCAN single point, 21 runs (spin-polarised): from 9 s (12 atoms, 270 k-points, light settings) to 35 min (60 atoms, 120 k-points) on 16 vCPUs, summing to 48 min.", "r²SCAN relaxation, 3 runs (spin-polarised): from 21 s (12 atoms, 224 k-points, 7 steps) to 22 min (60 atoms, 48 k-points, 6 steps) on 16 vCPUs, summing to 23 min.", "r²SCAN single point with band energies (12 atoms, 540 k-points, bands at 224 k-points, spin-polarised): 38 s on 16 vCPUs (Intel Xeon).", "The learned potential PET-OMat, relaxations of the shaken end members, with the choice of their supercell (60 atoms): 19 s on 4 vCPUs (AMD EPYC).", "icet and the learned potential PET-OMat, search for a special quasirandom structure, and its relaxation to start DFT from (60 atoms): 24 s on 4 vCPUs (AMD EPYC).", "Together these used 23 vCPU-hours and 10 s of an H100.", "Its runs, timed or not, include those on its pure end members."]}}